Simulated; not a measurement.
{"formula": "CaHf2N3", "space_group": "P6_3/mmc", "property": "optical response and colour of a metal", "method": {"name": "r²SCAN", "program": "dft", "known_error": "In our tests on 21 metals, its reflectance near 633 nm missed the measured one by 4 percentage points in the median, but by 19 to 28 in copper, TiN and AuAl₂, and in an earlier test by 38 in VN."}, "notes": ["The spectrum is that of independent particles, without local fields or spin–orbit coupling. The free electrons' damping isn't calculated, but taken as 0.1 eV. The transitions between bands are smeared by 0.1 eV, and their lifetimes, which would smooth peaks and dips, are left out.", "A reflectance is a flat surface's at normal incidence, and the colour is that of its mirror reflection in daylight. They and ε are means over polarisations. The film is free-standing and has that mean ε, and the sunlight is AM1.5G. The sphere is far smaller than the wavelength, and a value for a range is a mean over photon energy. The dip is the lowest clear local minimum from 390 to 750 nm, and its place is only rough.", "The lowest plasmon is taken as the first energy at which ε₁ rises through zero with an ε₂ under 2, or under 5 if that zero is sharp. The strongest peak of energy loss can lie far higher. Over 8 eV ε₁ often grazes zero, so the plasmon can be many eV wide, and another zero could have counted. Its energy hasn't been tested against measurement."], "values": {"unscreened_plasma_energy_of_free_electrons_eV": 4.4, "least_unscreened_plasma_energy_over_polarisations_eV": 3.18, "polarisation_of_plasmon_and_onset": "across c", "lowest_plasmon_eV": 14.17, "interband_onset_eV": 0.85, "reflectance_percent": {"450 nm": 14, "550 nm": 19, "633 nm": 37, "650 nm": 40}, "permittivity_at_633_nm": {"ε1": -0.95, "ε2": 4.2}, "dip_in_reflectance": {"wavelength_nm": 510, "reflectance_percent": 6}, "interband_ε2": {"0.5 eV": 1.0, "0.75 eV": 26, "1 eV": 12, "1.25 eV": 5.3, "1.5 eV": 4.8, "2 eV": 3.8, "3 eV": 1.8, "5 eV": 4.7}, "plasmonic_quality_−ε1/ε2_at_633_nm": 0.23, "colour_CIELAB": {"L*": 52, "a*": 28, "b*": 16, "C*": 32}, "sunlight_absorbed_by_an_opaque_piece_percent": 54, "daylight_through_a_10_nm_film_percent": 78, "width_of_hyperbolic_range_eV": 0.14, "absorption_of_a_small_sphere_in_water_um2_per_um3": {"400 to 700 nm": 19, "700 to 1350 nm": 18}, "mean_interband_ε2_from_800_to_2500_nm": 11}, "structure": {"cell": {"a": 3.238, "c": 16.481}, "sites": [["Ca", "2b", 0, 0, 0.25], ["Hf", "4f", "1/3", "2/3", 0.0812], ["N", "2a", 0, 0, 0], ["N", "4f", "1/3", "2/3", 0.6513]], "relaxed_in": "r²SCAN", "starting_structure": "a calculated one from the Alexandria database"}, "ground_state": {"method": "r²SCAN", "program": "dft", "energy_above_hull_meV_per_atom": 18, "magnetic_order": "none"}, "notes_on_the_results": {"notes": ["The free electrons' plasma energy is 4.40 eV (4.9 across c and 3.2 along c). The plasmon is given for light polarised across c, where the crystal conducts best. That polarisation's ε₁ first rises through zero at 1.54 eV, but with an ε₂ of 5.7 that is too damped to count as a plasmon. The lowest zero that is sharp, or has little loss, is the plasmon at 14.17 eV. By axis, the lowest plasmons are: none under 8 eV (a zero at 1.54 eV is too damped) across c and 2.20 eV (a zero at 0.46 eV is too damped) along c.", "Up to 8 eV, the mean ε₂ of the transitions between bands has local peaks of 26 at 0.8 eV and 5.9 at 3.5 eV. For light polarised across c, the ε₂ of the transitions between bands first reaches 1 at 0.85 eV. A clear window, in which it stays under 1 just above the plasmon, is looked for only where the plasmon lies under 5 eV.", "At 633 nm, by axis, ε is −0.48 + 5.1i across c and −1.9 + 2.4i along c. Depending on the polarisation, it reflects 34% across c and 45% along c, a contrast of 12 points by the unrounded values.", "Between 0.5 and 5 eV, a small sphere of it in water absorbs with its most prominent peak at 1.88 eV, where its cross-section for each volume is 42 μm² per μm³ and ε is −2.7 + 2.6i for the polarisation that absorbs most. The sphere's plasmon needs ε₁ near −3.5 and a small ε₂.", "From 0.50 eV to 0.64 eV the crystal is hyperbolic: ε₁ is negative for one polarisation and positive for another, and in both larger in size than ε₂. The loss matters least at 0.56 eV, where ε is −64 + 13i across c and 33 + 17i along c. Its lower end is set by the positive ε₁, and just beyond it ε is 10 + 10i along c. Its upper end is set by the positive ε₁, and just beyond it ε is 46 + 50i along c.", "The remaining notes are on the crystal's structure and ground state.", "The crystal lies 18 meV per atom above another structure of this formula, one from our own calculations in space group P-3m1."]}, "run_times": {"this_property": ["r²SCAN single point with independent-particle optics (12 atoms, 507 k-points, 156 bands, k·p interpolation between the k-points): 82 s on 4 vCPUs (AMD EPYC)."]}}